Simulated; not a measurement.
{"formula": "Ba2ReO5", "space_group": "Pnma", "property": "electric field gradients and quadrupole couplings", "method": {"name": "r²SCAN", "program": "dft", "known_error": "In our tests on 74 crystals, none a known magnet or with a U, 83 quadrupole couplings lay typically 10% from the measured ones, but small ones can be far off, and in four salts with nearly degenerate d orbitals Fe's Mössbauer splittings were mostly 1.6 to 3 times too large."}, "notes": ["The gradients are for atoms at rest. Vzz is the tensor's principal value of largest size. A coupling is the size of eQVzz/h, for the isotope's tabulated quadrupole moment Q (Stone, IAEA, INDC(NDS)-0833, 2021). A site's number counts its element's sites in the structure's order. The gradients are calculated with harder PAW data than usual, which can change the gradients at elements other than Re by about a tenth.", "Spin–orbit coupling is left out, which can move the gradients at and beside Re. In our tests it moved some heavy elements' by next to nothing, and Bi's in Bi₂Se₃ by over half.", "The gradients are those of the magnetic state, whose order, uneven filling of the orbitals or slight distortion can give a site a gradient or an asymmetry that the structure's symmetry forbids. Where it makes a site's atoms differ, the largest is given. An NQR line leaves out the hyperfine field of that order, which would split it.", "The remaining notes are on the crystal's structure and ground state.", "The magnetic orders were compared without spin–orbit coupling, which is strong on Re, and can change which is lowest.", "r²SCAN can choose the wrong magnetic order, or give one to a crystal that really has none."], "caution": "Some of these results are doubtful; see the notes after them.", "values": {"sites": {"Ba1": {"Vzz_1e21_V_per_m2": -10.1, "asymmetry": 0.06, "isotope": "137Ba", "quadrupole_coupling_size_MHz": 57.5, "highest_NQR_line_MHz": 28.7}, "Ba2": {"Vzz_1e21_V_per_m2": -7.1, "asymmetry": 0.17, "isotope": "137Ba", "quadrupole_coupling_size_MHz": 40.5, "highest_NQR_line_MHz": 20.3}, "Re": {"Vzz_1e21_V_per_m2": -5.13, "asymmetry": 0.25, "Vzz_axis": "towards a neighbouring O", "isotope": "187Re", "quadrupole_coupling_size_MHz": 241, "highest_NQR_line_MHz": 71.3}, "O1": {"Vzz_1e21_V_per_m2": 7.4, "asymmetry": 0.24, "isotope": "17O", "quadrupole_coupling_size_MHz": 4.58, "highest_NQR_line_MHz": 1.36}, "O2": {"Vzz_1e21_V_per_m2": -2.35, "asymmetry": 0.81, "isotope": "17O", "quadrupole_coupling_size_MHz": 1.45, "highest_NQR_line_MHz": 0.397}, "O3": {"Vzz_1e21_V_per_m2": -3.06, "asymmetry": 0.25, "isotope": "17O", "quadrupole_coupling_size_MHz": 1.89, "highest_NQR_line_MHz": 0.561}, "O4": {"Vzz_1e21_V_per_m2": -5.59, "asymmetry": 0.39, "isotope": "17O", "quadrupole_coupling_size_MHz": 3.46, "highest_NQR_line_MHz": 1.01}}}, "structure": {"cell": {"a": 7.31, "b": 5.817, "c": 11.452}, "sites": [["Ba", "4c", 0.0315, 0.25, 0.2106], ["Ba", "4c", 0.3313, 0.25, 0.9224], ["Re", "4c", 0.3261, 0.25, 0.5646], ["O", "4a", 0, 0, 0], ["O", "4c", 0.226, 0.25, 0.4123], ["O", "4c", 0.4765, 0.25, 0.69], ["O", "8d", 0.1702, 0.0139, 0.6167]], "relaxed_in": "r²SCAN", "starting_structure": "a measured one from the Crystallography Open Database"}, "ground_state": {"method": "r²SCAN", "program": "dft", "energy_above_hull_meV_per_atom": 0, "magnetic_order": "antiferromagnetic"}, "notes_on_the_results": {"notes": ["By Löwdin's projections, Re's d orbitals hold 4.67 electrons, and dxy + dx²−y² − (dxz + dyz)/2 − dz² is +0.48, with z along the axis of Vzz. These counts move charge from anions to cations, so they compare only between sites with like neighbours, and to about 0.03 electron. A positive imbalance makes Vzz more positive, but uneven p orbitals, which aren't counted, often outweigh it.", "Where the asymmetry is near 1, Vzz's sign and axis say little.", "The remaining notes are on the crystal's structure and ground state.", "Against the structure on which the magnetic orders were first compared, the lowest one's relaxation strains the crystal by up to 2.0% and shifts atoms by up to 0.07 Å.", "Without a U, the gap in r²SCAN of a compound with moments on an open d shell can be several times too narrow."]}, "run_times": {"this_property": ["r²SCAN single point with electric field gradients (32 atoms, 80 k-points, spin-polarised, 800 eV cutoff): 4.2 min on 16 vCPUs (AMD EPYC).", "r²SCAN single point (32 atoms, 80 k-points, spin-polarised): 2.5 min on 16 vCPUs (AMD EPYC).", "Together these used 1.8 vCPU-hours."]}}